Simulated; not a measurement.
{"material": "amorphous SiO₂/largely crystalline HfO₂ with an oxide layer of 50% Be and 50% Ga", "family": "dipole layers between amorphous silica and largely crystalline hafnia", "design": {"dopant": "Be", "codopant": "Ga", "share": 50}, "added_cations_1e14_per_cm2": {"Be": 3.63, "Ga": 3.63}, "method": "Learned potentials made this structure. NEP89 quenched the two films, and PET-MAD relaxed them, and then, with every mass set to 25 u, melted the middle of the stack at 5000 K, held it at 3200 K for 4.5 ps, cooled it to 1400 K in 9 ps and then to 100 K, and relaxed it. r²SCAN at 500 eV (PAW, Γ point, dipole correction) then relaxed it for up to 12 steps, towards 0.12 eV/Å. Atoms tagged 0 stayed where the potentials put them, and those tagged 2 moved as one body. The undoped stacks' and crystalline oxides' values were calculated beforehand in the DFT code, with the same PAW files. A threshold shift is the vacuum step of a blank, which is the same stack with a layer of HfO₂, less this stack's.", "check_against_measurements": "This method missed its check: for six elements, differences between mean shifts were 0.32 V off, where 0.25 was allowed and predicting no change gives 0.44. That supports a large change's direction, and not its size. The other quantities are unchecked. No measured shift was compared for Be. No measured shift was compared for Ga.", "limits": "There is no silicon channel, gate metal or fixed charge, and the layer was put at the interface by hand. The potentials have no explicit long-range electrostatics. PET-MAD's energies favour large dipoles more than r²SCAN's do, so it probably exaggerates differences between layers. The slab's free faces can set its gap. The melt's height is fixed by an assumed volume for each oxide, which the added thickness mostly repeats.", "note": "This is one small glass. Its step scatters from glass to glass by 0.6 to 1.2 V, depending on the layer, so only the mean of many is a prediction. A state's shares are as the DFT code divides it among the atoms, and another division would give other shares.", "zero_of_the_shifts": "The blank only adds HfO₂ to HfO₂, which should shift nothing, yet its vacuum step lies 0.26 ± 0.05 V from that of the stack with no layer, for an unknown cause. So the zero of these shifts is unsure by about that much, and those from the blank were mostly more negative than the measured ones.", "threshold_shift_of_all_cells_V": {"mean": 0.03, "standard_error": 0.076, "cells": 126, "mean_from_the_stack_with_no_layer": 0.293}, "r2SCAN": {"vacuum_step_hafnia_less_silica_eV": 0.638, "slab_gap_eV": 3.169, "highest_filled_state_shares": {"O": 0.96, "Si": 0.0, "Hf": 0.04, "Be": 0.0, "Ga": 0.0}, "lowest_empty_state_shares": {"O": 0.61, "Si": 0.21, "Hf": 0.02, "Be": 0.01, "Ga": 0.15}, "threshold_shift_V": -1.692, "largest_force_left_eV_per_angstrom": 0.054, "dopants": {"Be": {"effective_coordination_number": 3.29, "oxygen_bond_angstrom": 1.602, "share_of_its_oxygens_on_Si": 0.5, "share_of_its_oxygens_on_Hf": 0.5}, "Ga": {"effective_coordination_number": 3.84, "oxygen_bond_angstrom": 1.859, "share_of_its_oxygens_on_Si": 0.43, "share_of_its_oxygens_on_Hf": 0.57}}, "Si_O_Si_bridges": 41, "oxygens_on_one_Si": 13, "O_O_bonds": 0}, "structure_from_the_learned_potentials": {"cell_angstrom": [10.5, 10.5, 28.0], "elements": "O Si O O O Si Si Si Si O O Si O O Si O O Si O O O Si O O O O O Si Si Si O O O O O Si O Si O Si O O O Si Si O O O Si Si O O Si O Si O O O O O O Si O O Si O O O O O O Si Hf O O Hf O Hf O Hf O O Hf O Hf O O O O O Hf Hf Hf O O Hf O O O Hf O Hf O Hf O O O O Hf Hf Hf Hf O Hf O O O Hf O O O O O Hf O Hf O O O O Hf O O O O Hf O O O O O Hf O O Be O Be Be Ga Ga Ga O O O O O O O O Ga O Be", "tags": "000101101000011110101101111000110100010111000001100111101000011001010111222211211122221111112221221122221111221112222112212122111112211121222211111111111111111111", "positions_angstrom": [[9.705, 2.914, 5.175], [5.353, 4.503, 6.586], [2.316, 9.972, 5.7], [6.279, 3.659, 10.34], [0.91, 6.389, 7.515], [6.4, 5.058, 14.445], [5.355, 9.762, 11.498], [0.956, 6.766, 5.916], [0.192, 7.738, 10.605], [6.154, 0.969, 7.781], [7.594, 1.298, 5.613], [10.492, 2.656, 8.325], [0.578, 3.699, 7.23], [7.765, 8.926, 9.794], [5.012, 2.804, 10.823], [1.48, 7.436, 9.718], [2.183, 10.42, 10.314], [9.18, 1.547, 5.952], [5.326, 9.97, 9.896], [6.654, 5.392, 6.206], [0.445, 7.594, 12.135], [2.412, 0.139, 11.967], [1.204, 1.643, 8.703], [0.119, 2.022, 11.831], [1.374, 3.593, 16.461], [6.57, 0.084, 12.249], [8.173, 2.783, 12.052], [7.882, 5.614, 7.212], [3.874, 9.891, 6.236], [2.011, 6.292, 8.701], [6.525, 3.42, 14.634], [6.624, 6.33, 9.925], [5.508, 2.968, 6.069], [3.288, 6.364, 11.572], [10.183, 0.298, 5.602], [0.75, 9.684, 6.165], [4.953, 0.424, 5.534], [7.883, 7.33, 9.47], [9.308, 1.839, 7.55], [2.656, 4.955, 11.154], [10.37, 9.453, 10.098], [3.906, 3.915, 11.277], [0.666, 5.363, 5.093], [6.073, 1.426, 6.216], [3.725, 6.947, 6.398], [9.153, 5.271, 6.367], [5.13, 4.514, 8.207], [2.173, 4.956, 9.586], [9.278, 2.323, 11.0], [10.303, 4.247, 5.908], [4.221, 5.457, 5.941], [9.788, 3.191, 9.697], [1.084, 0.027, 9.159], [2.511, 1.724, 12.378], [6.355, 4.824, 9.275], [3.804, 10.355, 7.8], [8.744, 0.896, 10.346], [2.442, 7.147, 5.462], [4.506, 8.368, 6.161], [0.769, 9.697, 7.798], [0.193, 8.203, 5.699], [8.811, 9.834, 10.662], [8.867, 9.273, 12.173], [7.91, 7.113, 7.862], [4.909, 0.551, 8.75], [1.311, 9.96, 12.855], [7.689, 4.542, 8.433], [4.455, 1.833, 9.665], [3.37, 6.848, 7.995], [5.934, 8.24, 11.927], [9.342, 6.955, 10.102], [1.279, 2.754, 12.694], [0.926, 6.574, 22.468], [0.918, 2.572, 20.9], [0.926, 5.097, 21.084], [4.424, 1.32, 22.481], [7.421, 9.158, 14.887], [2.272, 10.471, 17.08], [2.676, 5.423, 22.901], [7.808, 8.213, 18.501], [4.064, 6.303, 17.854], [10.419, 5.607, 15.37], [6.173, 3.983, 21.374], [6.176, 0.171, 22.907], [0.922, 1.316, 22.48], [7.922, 10.35, 21.086], [6.133, 9.314, 19.224], [2.831, 3.857, 19.208], [9.624, 8.846, 19.252], [6.408, 6.693, 18.972], [4.524, 2.398, 15.504], [4.29, 2.384, 18.802], [7.924, 6.572, 22.471], [4.421, 7.82, 20.893], [0.924, 10.352, 21.079], [7.125, 1.805, 13.482], [2.673, 2.613, 22.855], [7.919, 2.573, 20.895], [3.916, 10.031, 12.136], [9.376, 10.103, 15.663], [6.176, 7.863, 22.848], [7.923, 1.321, 22.479], [4.425, 10.348, 21.092], [2.674, 3.981, 21.379], [8.639, 0.984, 14.482], [2.806, 1.032, 18.587], [5.304, 1.244, 17.353], [5.918, 3.714, 19.22], [6.174, 9.235, 21.376], [9.673, 9.237, 21.365], [4.642, 8.04, 18.781], [2.43, 4.887, 17.562], [5.99, 8.098, 16.962], [4.425, 6.568, 22.476], [2.668, 7.866, 22.846], [9.666, 2.617, 22.857], [7.92, 7.823, 20.886], [4.265, 7.302, 15.838], [7.731, 4.803, 17.058], [9.675, 5.428, 22.898], [4.423, 5.096, 21.085], [3.791, 3.564, 14.156], [9.674, 7.868, 22.836], [0.832, 7.882, 18.796], [4.421, 2.569, 20.896], [2.673, 9.234, 21.371], [1.001, 6.029, 18.307], [10.37, 8.586, 14.607], [0.833, 2.958, 14.244], [3.916, 9.227, 16.739], [5.989, 5.095, 17.825], [9.675, 0.173, 22.896], [6.174, 5.421, 22.899], [9.008, 7.398, 17.062], [5.374, 2.394, 12.331], [6.109, 10.11, 16.414], [2.669, 0.171, 22.9], [2.404, 6.518, 15.849], [7.924, 5.1, 21.083], [0.926, 7.822, 20.882], [6.171, 2.614, 22.85], [9.672, 3.985, 21.38], [7.985, 10.034, 17.212], [0.47, 0.792, 16.237], [0.668, 4.231, 15.239], [2.808, 1.382, 15.711], [0.386, 8.775, 13.112], [4.604, 3.79, 12.922], [7.318, 9.008, 13.14], [4.735, 6.85, 12.535], [8.677, 5.919, 15.997], [4.424, 7.799, 14.018], [4.301, 3.681, 17.11], [1.013, 8.746, 16.97], [5.463, 5.623, 15.672], [2.68, 8.745, 19.156], [7.747, 5.911, 14.387], [5.546, 5.21, 13.016], [1.533, 4.261, 12.084], [0.724, 7.301, 15.666], [5.73, 0.867, 14.809], [1.317, 2.111, 15.658]]}, "structure_after_r2SCAN": {"cell_angstrom": [10.5, 10.5, 28.0], "elements": "O Si O O O Si Si Si Si O O Si O O Si O O Si O O O Si O O O O O Si Si Si O O O O O Si O Si O Si O O O Si Si O O O Si Si O O Si O Si O O O O O O Si O O Si O O O O O O Si Hf O O Hf O Hf O Hf O O Hf O Hf O O O O O Hf Hf Hf O O Hf O O O Hf O Hf O Hf O O O O Hf Hf Hf Hf O Hf O O O Hf O O O O O Hf O Hf O O O O Hf O O O O Hf O O O O O Hf O O Be O Be Be Ga Ga Ga O O O O O O O O Ga O Be", "tags": "000101101000011110101101111000110100010111000001100111101000011001010111222211211122221111112221221122221111221112222112212122111112211121222211111111111111111111", "positions_angstrom": [[9.705, 2.914, 5.175], [5.353, 4.503, 6.586], [2.316, 9.972, 5.7], [6.254, 3.655, 10.342], [0.91, 6.389, 7.515], [6.288, 5.035, 14.404], [5.342, 9.737, 11.486], [0.956, 6.766, 5.916], [0.183, 7.737, 10.597], [6.154, 0.969, 7.781], [7.594, 1.298, 5.613], [10.492, 2.656, 8.325], [0.578, 3.699, 7.23], [7.749, 8.921, 9.742], [4.98, 2.794, 10.806], [1.471, 7.45, 9.696], [2.18, 10.402, 10.298], [9.18, 1.547, 5.952], [5.322, 9.967, 9.883], [6.654, 5.392, 6.206], [0.433, 7.55, 12.12], [2.4, 0.105, 11.955], [1.204, 1.643, 8.703], [0.083, 1.944, 11.78], [1.266, 3.537, 16.411], [6.555, 0.053, 12.227], [8.136, 2.743, 12.035], [7.882, 5.614, 7.212], [3.874, 9.891, 6.236], [2.011, 6.292, 8.701], [6.431, 3.402, 14.593], [6.621, 6.321, 9.919], [5.508, 2.968, 6.069], [3.221, 6.318, 11.521], [10.183, 0.298, 5.602], [0.75, 9.684, 6.165], [4.953, 0.424, 5.534], [7.876, 7.323, 9.468], [9.308, 1.839, 7.55], [2.595, 4.905, 11.122], [10.353, 9.452, 10.086], [3.845, 3.873, 11.226], [0.666, 5.363, 5.093], [6.073, 1.426, 6.216], [3.725, 6.947, 6.398], [9.153, 5.271, 6.367], [5.13, 4.514, 8.207], [2.123, 4.933, 9.546], [9.235, 2.294, 10.98], [10.303, 4.247, 5.908], [4.221, 5.457, 5.941], [9.77, 3.184, 9.688], [1.068, 0.023, 9.168], [2.462, 1.689, 12.349], [6.354, 4.815, 9.283], [3.804, 10.355, 7.8], [8.702, 0.882, 10.29], [2.442, 7.147, 5.462], [4.506, 8.368, 6.161], [0.769, 9.697, 7.798], [0.193, 8.203, 5.699], [8.777, 9.826, 10.63], [8.824, 9.232, 12.118], [7.91, 7.113, 7.862], [4.909, 0.551, 8.75], [1.318, 9.888, 12.832], [7.689, 4.542, 8.433], [4.441, 1.838, 9.625], [3.37, 6.848, 7.995], [5.882, 8.204, 11.9], [9.337, 6.952, 10.085], [1.219, 2.704, 12.663], [0.821, 6.531, 22.42], [0.813, 2.529, 20.852], [0.821, 5.054, 21.036], [4.319, 1.277, 22.432], [7.344, 9.096, 14.852], [2.161, 10.425, 17.034], [2.57, 5.38, 22.852], [7.712, 8.175, 18.455], [3.955, 6.259, 17.793], [10.294, 5.544, 15.314], [6.068, 3.94, 21.326], [6.071, 0.129, 22.858], [0.817, 1.274, 22.432], [7.817, 10.307, 21.038], [6.032, 9.259, 19.164], [2.735, 3.823, 19.148], [9.526, 8.78, 19.191], [6.317, 6.646, 18.891], [4.404, 2.342, 15.459], [4.187, 2.355, 18.764], [7.819, 6.53, 22.423], [4.316, 7.778, 20.844], [0.819, 10.309, 21.03], [7.074, 1.774, 13.491], [2.568, 2.571, 22.806], [7.814, 2.53, 20.846], [3.908, 10.022, 12.115], [9.285, 10.02, 15.66], [6.071, 7.82, 22.8], [7.818, 1.278, 22.43], [4.32, 10.305, 21.043], [2.569, 3.938, 21.33], [8.565, 0.905, 14.451], [2.704, 1.007, 18.515], [5.197, 1.205, 17.291], [5.811, 3.673, 19.154], [6.069, 9.192, 21.328], [9.568, 9.195, 21.316], [4.543, 7.977, 18.754], [2.327, 4.84, 17.507], [5.855, 8.067, 16.896], [4.32, 6.525, 22.427], [2.563, 7.823, 22.797], [9.561, 2.574, 22.808], [7.815, 7.78, 20.837], [4.134, 7.285, 15.788], [7.617, 4.762, 16.98], [9.57, 5.385, 22.85], [4.318, 5.054, 21.037], [3.679, 3.512, 14.1], [9.569, 7.825, 22.787], [0.748, 7.84, 18.77], [4.316, 2.526, 20.847], [2.568, 9.191, 21.322], [0.907, 6.003, 18.228], [10.302, 8.533, 14.565], [0.727, 2.91, 14.192], [3.789, 9.217, 16.627], [5.88, 5.048, 17.761], [9.57, 0.13, 22.848], [6.069, 5.378, 22.851], [8.904, 7.381, 16.955], [5.322, 2.366, 12.305], [6.001, 10.073, 16.374], [2.564, 0.128, 22.851], [2.282, 6.476, 15.794], [7.818, 5.057, 21.035], [0.821, 7.779, 20.834], [6.066, 2.571, 22.801], [9.567, 3.942, 21.331], [7.876, 9.982, 17.177], [0.354, 0.749, 16.184], [0.546, 4.176, 15.203], [2.691, 1.329, 15.643], [0.408, 8.707, 13.124], [4.533, 3.75, 12.904], [7.3, 8.964, 13.108], [4.653, 6.823, 12.502], [8.553, 5.887, 15.924], [4.284, 7.766, 13.96], [4.191, 3.638, 17.044], [0.889, 8.71, 16.933], [5.344, 5.604, 15.614], [2.584, 8.714, 19.089], [7.628, 5.897, 14.312], [5.437, 5.172, 12.972], [1.46, 4.199, 12.019], [0.584, 7.234, 15.678], [5.647, 0.841, 14.753], [1.206, 2.058, 15.623]]}, "run_times": ["melt and quench of 2 cells with the learned potential PET-MAD, 64 runs (162 atoms): 2,162 to 5,181 s each on 4 vCPUs (AMD EPYC, Intel Xeon).", "r²SCAN relaxation, 127 runs (162 atoms): 99 to 544 s each on 16 vCPUs (AMD EPYC, Intel Xeon).", "HSE06 single point, 4 runs (162 atoms): 390 to 727 s each on 16 vCPUs (AMD EPYC, Intel Xeon)."]}